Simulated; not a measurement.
{"formula": "C6H14Cl2N2O2Zn", "space_group": "P-1", "property": "effective masses", "method": {"name": "r²SCAN+rVV10 without spin–orbit coupling or phonons, as the bare bands' conductivity masses, averaged over each edge's carriers at 300 K", "program": "The DFT code and BoltzTraP2 26.3.1"}, "notes": ["A carrier's mass is the harmonic mean over directions.", "The distance to the next band is the least at one k-point, among the states within 0.1 eV of the edge.", "A density-of-states mass gives the effective density of states at 300 K, and can lie under the conductivity mass where a band isn't parabolic.", "Values are capped at 50 mₑ. A heavier mass is only rough, and the interpolation's noise can make it far too light.", "Coordinates of k are in the reciprocal axes of the conventional cell.", "The remaining notes are on the crystal's structure and ground state.", "In a crystal of molecules, the gap in r²SCAN+rVV10 was typically 35 to 45% narrower than by G₀W₀ in our tests."], "structure": {"cell": {"a": 7.084, "b": 8.502, "c": 10.498, "alpha": 87.29, "beta": 71.55, "gamma": 67.73}, "sites": [["N", "2i", 0.0088, 0.0694, 0.2286], ["N", "2i", 0.1916, 0.5235, 0.7248], ["H", "2i", 0.0359, 0.2297, 0.7895], ["H", "2i", 0.0029, 0.676, 0.9565], ["H", "2i", 0.2185, 0.4183, 0.5611], ["H", "2i", 0.1973, 0.5267, 1.0221], ["H", "2i", 0.2787, 0.0045, 0.0928], ["H", "2i", 0.1919, 0.0877, 0.8792], ["H", "2i", 0.3209, 0.1342, 0.7149], ["H", "2i", 0.2416, 0.7056, 0.9489], ["H", "2i", 0.3016, 0.7564, 0.5684], ["H", "2i", 0.3586, 0.94, 0.5194], ["H", "2i", 0.423, 0.6097, 0.1349], ["H", "2i", 0.3769, 0.5636, 0.3071], ["H", "2i", 0.4833, 0.8072, 0.6274], ["H", "2i", 0.45, 0.7358, 0.2533], ["Zn", "2i", 0.0684, 0.2682, 0.2822], ["C", "2i", 0.1576, 0.968, 0.7206], ["C", "2i", 0.1791, 0.114, 0.7787], ["C", "2i", 0.1745, 0.611, 0.9415], ["C", "2i", 0.2932, 0.508, 0.81], ["C", "2i", 0.3336, 0.8597, 0.6025], ["C", "2i", 0.4764, 0.6065, 0.2216], ["O", "2i", 0.1626, 0.9619, 0.1164], ["O", "2i", 0.3201, 0.4251, 0.6038], ["Cl", "2i", 0.0585, 0.2719, 0.4952], ["Cl", "2i", 0.3846, 0.2185, 0.1207]], "relaxed_in": "r²SCAN+rVV10", "starting_structure": "a measured one from the Crystallography Open Database"}, "values": {"electron_mass_mₑ": 9.6, "electron_masses_by_direction_mₑ": {"at 4° from a": 4.5, "at 4° from the normal to the ab plane": 15, "at 3° from the normal to the ac plane": 41}, "electron_density_of_states_mass_mₑ": 8.8, "effective_density_of_conduction_states_at_300_K_per_cm3": 6.6e+20, "conduction_bottom_at": "zone-boundary point k = (0.5, 0.5, 0)", "distance_to_the_next_conduction_band_eV": 0.01, "hole_mass_mₑ": 19, "hole_masses_by_direction_mₑ": {"at 20° from the normal to the ab plane": 9.1, "at 20° from [1−10]": 33, "at 20° from a": "over 50"}, "hole_density_of_states_mass_mₑ": 15, "effective_density_of_valence_states_at_300_K_per_cm3": 1.5e+21, "valence_top_at": "zone-boundary point k = (0, 0.5, 0)", "distance_to_the_next_valence_band_eV": 0.01}, "ground_state": {"method": "r²SCAN+rVV10", "program": "dft", "energy_above_hull_meV_per_atom": 249, "magnetic_order": "none"}, "notes_on_the_results": {"notes": ["Holes, whose edge lies at the zone-boundary point k = (0, 0.5, 0): 9.05 mₑ at 20° from the normal to the ab plane, 33.4 at 20° from [1−10] and 55 at 20° from a, with a harmonic mean of 18.9. Their density-of-states mass, with all bands and valleys, is 15.1 mₑ. At the edge's own wavevector, the next band lies 0.16 eV lower. Among the states within 0.1 eV of the edge, that vertical distance falls to about 0.01 eV.", "The remaining notes are on the crystal's structure and ground state.", "Its volume ends 8% smaller than in the measured structure from which it began. The calculation leaves out thermal and zero-point expansion."], "on_the_method": {"known_error": "We have no test on crystals of molecules or on bands as narrow as its electrons' and holes', whose masses depend strongly on the functional, and whose real carriers often hop as small polarons."}}, "run_times": {"this_property": ["r²SCAN+rVV10 single point with band energies, 6 runs (54 atoms, 18 k-points): from 7 s (bands at 2 k-points) to 70 s (bands at 320 k-points) on 16 vCPUs, summing to 3.3 min.", "BoltzTraP2, band interpolation and Boltzmann transport (54 atoms, 9 bands, 350 irreducible k-points): 5 s on 4 vCPUs (AMD EPYC).", "Together these used 54 vCPU-minutes."]}}